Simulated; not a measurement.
{"formula": "Zr6BP2", "space_group": "P-62m", "property": "electric field gradients and quadrupole couplings", "method": {"name": "r²SCAN", "program": "dft", "known_error": "In our tests on 74 crystals, 83 quadrupole couplings of various elements lay typically 10% from the measured ones, and within 25% four times in five, though small ones can be far off."}, "notes": ["The gradients are for atoms at rest. Vzz is the tensor's principal value of largest size. A coupling is the size of eQVzz/h, for the isotope's tabulated quadrupole moment Q (Stone, IAEA, INDC(NDS)-0833, 2021). A site's number counts its element's sites in the structure's order."], "caution": "Some of these results are doubtful; see the notes after them.", "structure": {"cell": {"a": 7.17, "c": 3.638}, "sites": [["Zr", "3f", 0.4096, 0, 0], ["Zr", "3g", 0.7572, 0, 0.5], ["B", "1a", 0, 0, 0], ["P", "2d", "1/3", "2/3", 0.5]], "relaxed_in": "r²SCAN", "starting_structure": "a calculated one from the Open Quantum Materials Database"}, "values": {"sites": {"Zr1": {"Vzz_1e21_V_per_m2": -4.63, "asymmetry": 0.42, "isotope": "91Zr", "quadrupole_coupling_size_MHz": 19.7, "highest_NQR_line_MHz": 5.72}, "Zr2": {"Vzz_1e21_V_per_m2": 4.49, "asymmetry": 0.33, "isotope": "91Zr", "quadrupole_coupling_size_MHz": 19.1, "highest_NQR_line_MHz": 5.62}, "B": {"Vzz_1e21_V_per_m2": -0.84, "asymmetry": 0.0, "Vzz_axis": "along c", "isotope": "11B", "quadrupole_coupling_size_MHz": 0.824, "highest_NQR_line_MHz": 0.412}, "P": {"Vzz_1e21_V_per_m2": -0.04, "asymmetry": 0.0}}}, "ground_state": {"method": "r²SCAN", "program": "dft", "energy_above_hull_meV_per_atom": 41, "magnetic_order": "none"}, "notes_on_the_results": {"notes": ["By Löwdin's projections, B's p orbital along the axis of Vzz holds 0.94 electrons, and the two across it 0.90 each on average. These counts move charge from anions to cations, so they compare only between sites with like neighbours, and to about 0.03 electron. In our tests an imbalance of under 0.2 electron followed the gradient poorly.", "At Zr1, Zr2 and P, a coarser mesh of k-points may change the gradient by up to a quarter, or by 0.04 × 10²¹ V/m² where it is small."]}, "run_times": {"this_property": ["r²SCAN single point with electric field gradients (9 atoms, 3,168 k-points): 16 s on 16 vCPUs (AMD EPYC).", "r²SCAN single point with electric field gradients (9 atoms, 1,458 k-points): 29 s on 4 vCPUs (AMD EPYC).", "r²SCAN single point (9 atoms, 686 k-points): 27 s on 4 vCPUs (AMD EPYC).", "Together these used 8.0 vCPU-minutes."]}}